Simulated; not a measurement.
{"formula": "UFe3B2", "space_group": "P6/mmm", "property": "surface energy and work function", "of": {"face": "(0 0 0 1)", "termination": "half a plane of Fe, with UB2 at 1.50 Å beneath it as cut"}, "method": {"name": "r²SCAN on a slab", "program": "dft", "known_error": "In our r²SCAN tests on four faces of Fe and Ni, work functions were 0.25 to 1.0 eV too low, and Fe's mean surface energy matched measurement; other magnets' are untested."}, "notes": ["The slab was started in the crystal's magnetic order, and no other was tried at the face.", "Its f electrons can settle in other orbitals than the crystal's, which isn't checked directly. In our tests that moved a metal's surface energy by about 0.1 J/m², and made an oxide's far too high.", "The surface stress is rough: in our test on one face of a metal, it went from 0.8 to 1.9 N/m with the mesh and the thickness.", "The moments are sizes, for each element's outermost atoms, however deep those lie. Each is within a sphere whose radius is about 0.4 of its atom's shortest bond, so a change in that bond at the face changes the value by that alone.", "The cut leaves half of one plane on each side, and a face that ends in a whole plane can have very different values.", "The cut breaks 27.5 Fe–B (2.08 Å), 27.5 U–Fe (2.92 Å), 18.4 Fe–Fe (2.51 Å) and 4.6 U–U (3.00 Å) bonds per nm², for the two new faces together.", "The slab is bare and stoichiometric. A learned potential (PET-OMat) chose its cut and starting positions, from which r²SCAN relaxed it, with its middle held. A reconstruction may have been missed, and no other thickness was tried.", "The values leave out spin–orbit coupling.", "The remaining notes are on the crystal's structure and ground state.", "r²SCAN puts the magnetic metals Cr, Fe and Co too low in energy beside many of their compounds, so one that has been made can seem unstable, most of all where that element is among its competing phases.", "A partly filled 5f shell has several states in r²SCAN, and a calculation can end in one that is up to 0.1 eV per atom above the lowest, with another gap and another ranking of the magnetic orders. In our tests, r²SCAN's volumes for metals with moments on uranium ran from 4% too small to 7% too large.", "DFT can miss strong correlation in the 5f bands of uranium, so the real states at the Fermi level may be quite different.", "r²SCAN can give a metal moments that are too large, or that the real one lacks, and can choose the wrong order."], "caution": "Some of these results are doubtful; see the notes after them.", "values": {"surface_energy_J_per_m2": 2.89, "work_function_eV": 3.82, "tensile_surface_stress_averaged_over_directions_N_per_m": 2.6, "outer_atoms_move_out_from_slab_middle_A": {"Fe": {"least": -0.58, "greatest": -0.47}}, "moment_within_spheres_of_topmost_atoms_μB": {"Fe": {"least": 1.2, "greatest": 1.5}, "U": 1.24}, "their_moment_within_spheres_in_the_crystal_μB": {"Fe": 1.3, "U": 1.97}}, "structure": {"cell": {"a": 5.016, "c": 2.997}, "sites": [["U", "1a", 0, 0, 0], ["Fe", "3g", 0.5, 0, 0.5], ["B", "2c", "1/3", "2/3", 0]], "relaxed_in": "r²SCAN", "starting_structure": "a measured one from the Crystallography Open Database", "slab": {"atoms": 48, "thickness_A": 12.0, "surface_cell": {"a": 5.02, "b": 8.69, "gamma": 90.0}}}, "ground_state": {"method": "r²SCAN", "program": "dft", "energy_above_hull_meV_per_atom": 60, "magnetic_order": "ferrimagnetic"}, "notes_on_the_results": {"notes": ["Those differ slightly, which adds to the error of any difference between the runs, and can by itself fail a check.", "Relaxing forms new B–B bonds of 1.76 Å.", "The final run, on a finer mesh than the relaxation's, leaves forces of up to 0.18 eV/Å, so the moves are rough.", "Another cut of this face gives 2.82 J/m², as the mean of its two sides.", "The remaining notes are on the crystal's structure and ground state.", "The ground state's moments on uranium are the spins alone, without the orbital moments that spin–orbit coupling brings. The real moments on uranium, and their order, may be quite different, and in many such metals they vanish."]}, "run_times": {"this_property": ["The learned potential PET-OMat, first guess at the structure, which DFT may not use (6 atoms): 8 s on 4 vCPUs (Intel Xeon).", "The learned potential PET-OMat, screening and relaxations of candidate slabs, 4 runs (at most 96 atoms): from 82 s (1 face) to 7.6 min (11 faces) on 16 vCPUs (AMD EPYC), summing to 12 min.", "r²SCAN relaxation in a fixed cell, 4 runs (spin-polarised, cell with vacuum): from 49 s (18 atoms, 104 k-points, 6 steps) to 9.3 min (48 atoms, 40 k-points, 20 steps) on 16 vCPUs (AMD EPYC), summing to 16 min.", "r²SCAN single point, 5 runs (spin-polarised): from 42 s (12 atoms, 1,694 k-points) to 3.4 min (48 atoms, 77 k-points, cell with vacuum) on 16 vCPUs (AMD EPYC), summing to 9.1 min.", "r²SCAN single point, 3 runs (6 atoms, spin-polarised): from 24 s (2,662 k-points) to 96 s (3,458 k-points) on 4 vCPUs, summing to 3.4 min.", "r²SCAN relaxation in a fixed cell (24 atoms, 64 k-points, spin-polarised, cell with vacuum, 6 steps): 3.1 min on 16 vCPUs (AMD EPYC).", "r²SCAN single point (24 atoms, 121 k-points, spin-polarised, cell with vacuum): 2.9 min on 16 vCPUs (AMD EPYC).", "Together these used 12 vCPU-hours.", "These runs were for 5 cuts of its faces together."]}}